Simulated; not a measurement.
{"formula": "LiGaO2", "space_group": "Pna2_1", "property": "relaxed structure and ground state", "method": {"name": "PBE0", "program": "dft", "in_general": "The crystal is relaxed with density functional theory in a plane-wave PAW code, using PBE0, a hybrid functional with a quarter of exact exchange, with spin. DFT starts from a learned potential's guess (PET-MAD or PET-OMat) where that lies near the starting structure, and from the starting structure too where the guess goes far. A few collinear magnetic orders are tried wherever a moment survives, and the relaxation keeps the starting symmetry unless such an order lowers it. All this is at 0 K, for perfectly ordered crystals, without zero-point energy, spin–orbit coupling, a Hubbard U or long-range dispersion forces. Here r²SCAN relaxes each crystal first and searches its magnetic orders. PBE0 then relaxes it again on a coarser k-mesh, and its energy is corrected to the usual mesh by the change that r²SCAN shows between the two. In HSE06, where we tested it, that leaves an error of about 2 meV per atom in an insulator, and up to 20 in a metal. Where both functionals give a crystal no moments and a gap of over 0.15 eV, and r²SCAN shows that the coarser mesh displaces its structure, that is corrected in the same way."}, "structure": {"cell": {"a": 5.405, "b": 6.358, "c": 5.015}, "sites": [["Li", "4a", 0.0823, 0.1244, 0], ["Ga", "4a", 0.0826, 0.6261, -0.0042], ["O", "4a", 0.0694, 0.6126, 0.6268], ["O", "4a", 0.092, 0.1382, 0.6045]], "relaxed_in": "PBE0", "starting_structure": "a measured one from the Crystallography Open Database", "before_relaxation": {"space_group": "Pna2_1", "cell": {"a": 5.395, "b": 6.367, "c": 5.005}, "sites": [["Li", "4a", 0.082, 0.128, 0], ["Ga", "4a", 0.0823, 0.6263, 0.01], ["O", "4a", 0.0682, 0.6117, 0.6405], ["O", "4a", 0.0931, 0.1376, 0.6163]]}}, "values": {"volume_Å3_per_atom": 10.77, "density_g_per_cm3": 4.19, "formation_energy_eV_per_atom": -2.127, "band_gap_eV": 5.81, "least_direct_gap_eV": 5.81, "magnetic_order": "none"}, "measured": ["Measured at an unlisted temperature: a = 5.395 Å, b = 6.367 Å and c = 5.005 Å (Inorganic Materials (USSR) 37, 281, 2001; COD 1526802). The relaxed volume is 0.2% larger. In the measured cell, the relaxed fractional coordinates put every atom within 0.06 Å of its measured place."], "notes_on_the_results": {"notes": ["Relaxed LiGaO₂: space group Pna2_1, 16 atoms in the primitive cell, 10.77 Å³ per atom, 4.19 g/cm³", "Neighbours: Li has 4 O (1 at 1.97 and 3 at 1.99 Å) [LiO₄ tetrahedron, angles 107 to 116°]. Ga has 4 O (1 at 1.84 and 3 at 1.85 Å) [GaO₄ tetrahedron]. O1 has 2 Ga at 1.85 Å and 2 Li at 1.97 and 1.99 Å. O2 has 2 Ga at 1.84 and 1.85 Å and 2 Li at 1.99 Å. The shortest Li–Ga distance is 3.08 Å, Li–Li 3.10 Å and Ga–Ga 3.11 Å.", "Formation energy: −2.127 eV per atom, from bcc Li (space group Im-3m), α-Ga (space group Cmce) and O₂ molecules.", "Magnetism: no moments.", "r²SCAN had relaxed the crystal to 10.72 Å³ per atom.", "Band gap (PBE0): 5.81 eV, direct, at Γ. On this structure r²SCAN's gap is 3.98 eV, and direct."]}, "run_times": {"this_calculation": ["r²SCAN single point, 4 runs (16 atoms): from 5 s (3×3×3 k-mesh) to 21 s (240 k-points) on 4 vCPUs, summing to 61 s.", "r²SCAN relaxation (16 atoms, 54 k-points, 4 steps): 16 s on 4 vCPUs (AMD EPYC).", "PBE0 relaxation (16 atoms, 3×3×3 k-mesh, 4 steps): 58 s on 16 vCPUs (AMD EPYC).", "r²SCAN single point with band energies (16 atoms, 54 k-points, bands at 93 k-points): 6 s on 16 vCPUs (AMD EPYC).", "r²SCAN single point with band energies (16 atoms, 54 k-points, bands at 4 k-points): 6 s on 4 vCPUs (AMD EPYC).", "PBE0 single point with band energies (16 atoms, 36 k-points, bands at 1 k-point): 23 s on 16 vCPUs (AMD EPYC).", "Together these used 29 vCPU-minutes."]}}